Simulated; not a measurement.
{"formula": "C18H20N4O8", "space_group": "P-1", "property": "orbital make-up of the electronic states", "method": {"name": "r²SCAN+rVV10, with Löwdin's projections of the states", "program": "our DFT code", "known_error": "In our tests on 61 crystals, our DFT code and VASP agreed within 0.05 eV on a centre and 1 point on a share nine times in ten, but another choice of orbitals often changes a share by 10 to 60% of itself, and typically moves a centre by 0.1 eV, or by 0.3 for an early metal's d and 0.7 for a metal's p."}, "notes": ["Our DFT code projects the states on free atoms' orbitals, made orthogonal by Löwdin's method, and our own script averages over energy, so counts and shares are approximate.", "A shell's centre is the mean energy of the middle 80% of its filled states, over all its element's atoms, and its marks are the means around their 10% and 90% points. Its count includes its share of the bonds, so a formally empty shell has one too.", "Energies are from the valence-band top, and states are counted down to −12 eV. A shell may have gaps between its marks, so its centre is a mean and needn't be a level. Weight in a distant band can pull a mark far out, and the centre too.", "The shares of the highest filled and the lowest empty state are means over any states that are degenerate with them. Those within 0.3 eV can differ, since a flatter band nearby can outweigh that state.", "The rest of the states lies in shells that aren't named, such as most elements' outer s, or in no orbital, as between the atoms.", "The remaining notes are on the crystal's structure and ground state.", "In a crystal of molecules, the gap in r²SCAN+rVV10 was typically 35 to 45% narrower than by G₀W₀ in our tests."], "caution": "Some of these results are doubtful; see the notes after them.", "structure": {"cell": {"a": 3.592, "b": 9.608, "c": 13.049, "alpha": 93.01, "beta": 91.54, "gamma": 90.35}, "sites": [["C", "2i", -0.012, 0.1907, 0.2275], ["C", "2i", 0.0778, 0.0556, 0.1889], ["C", "2i", 0.1334, 0.0363, 0.6566], ["C", "2i", 0.1578, 0.792, 0.677], ["C", "2i", 0.2161, 0.9064, 0.6161], ["C", "2i", 0.3107, 0.5804, 0.3782], ["C", "2i", 0.3263, 0.668, 0.0715], ["C", "2i", 0.3936, 0.4813, 0.4589], ["C", "2i", 0.4399, 0.5215, 0.046], ["H", "2i", 0.0345, 0.2776, 0.1798], ["H", "2i", 0.0671, 0.8476, 0.2181], ["H", "2i", 0.1745, 0.1318, 0.6181], ["H", "2i", 0.2279, 0.6878, 0.6488], ["H", "2i", 0.1554, 0.5891, 0.2353], ["H", "2i", 0.2756, 0.9302, 0.0694], ["H", "2i", 0.3262, 0.8923, 0.5399], ["H", "2i", 0.2849, 0.3758, 0.4488], ["H", "2i", 0.2953, 0.1124, 0.0565], ["H", "2i", 0.4177, 0.4477, 0.1059], ["O", "2i", 0.163, 0.6901, 0.1568], ["O", "2i", 0.166, 0.5184, 0.2938], ["O", "2i", 0.3744, 0.7054, 0.3899], ["O", "2i", 0.3856, 0.7611, 0.0107], ["N", "2i", 0.0055, 0.9471, 0.2482], ["N", "2i", 0.2314, 0.0301, 0.0987]], "relaxed_in": "r²SCAN+rVV10", "starting_structure": "a measured one from the Crystallography Open Database"}, "values": {"filled_shells": {"C 2p": {"electrons_per_atom": 2.6, "centre_eV": -5.37, "lower_mark_eV": -9.8, "upper_mark_eV": -1.6}, "H 1s": {"electrons_per_atom": 0.6, "centre_eV": -6.71, "lower_mark_eV": -10.5, "upper_mark_eV": -3.8}, "O 2p": {"electrons_per_atom": 4.7, "centre_eV": -3.52, "lower_mark_eV": -7.7, "upper_mark_eV": -1.0}, "N 2p": {"electrons_per_atom": 3.9, "centre_eV": -6.07, "lower_mark_eV": -10.7, "upper_mark_eV": -0.9}}, "shares_within_0.3_eV_of_the_valence_band_top_percent": {"C 2p": 54, "N 2p": 44, "O 2p": 1, "the rest": 1}, "shares_within_0.3_eV_of_the_conduction_band_bottom_percent": {"C 2p": 72, "O 2p": 25, "the rest": 3}, "shares_of_the_highest_filled_state_percent": {"C 2p": 52, "N 2p": 46, "O 2p": 1, "the rest": 1}, "shares_of_the_lowest_empty_state_percent": {"C 2p": 72, "O 2p": 25, "the rest": 3}}, "ground_state": {"method": "r²SCAN+rVV10", "program": "our DFT code", "energy_above_hull_meV_per_atom": 185, "magnetic_order": "none"}, "notes_on_the_results": {"notes": ["What a shell has below the lowest energy that is counted, as in the 2s bands of N, O and F, is left out, so its count can be short. That limit may run through a band here, so the marks and centres of H 1s and N 2p may depend on it.", "The remaining notes are on the crystal's structure and ground state.", "Its volume ends 8% smaller than in the measured structure from which it began. The calculation leaves out thermal and zero-point expansion."]}, "run_times": {"this_property": ["Our DFT code, r²SCAN+rVV10 single point with density of states (50 atoms, 63 k-points, 480-point k-mesh for the density of states): 3.1 min on 16 vCPUs (Intel Xeon)."]}}